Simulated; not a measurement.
{"formula": "Ca10(PO4)6Te", "space_group": "P-3", "property": "refractive index and optical absorption", "method": {"name": "r²SCAN by independent particles, moved to HSE06's gap, without excitons, local fields, phonons or spin–orbit coupling", "program": "dft", "known_error": "In our tests on 54 crystals with direct gaps over 1.2 eV, it missed the refractive index measured below the gap by 3% on average, while Abbe numbers were about a quarter too high, and absorption near the edge was often only half the measured."}, "notes": ["If p, d or f levels of Te form a band edge, spin–orbit coupling mixes them, which can brighten a weak or forbidden transition, though not one that parity forbids, and can shrink the spread between polarisations.", "The remaining notes are on the crystal's structure and ground state.", "The gap in r²SCAN is typically 20 to 30% too narrow, by our tests.", "With spin–orbit coupling a gap in r²SCAN is usually too narrow, so it needn't be nearer the real one than the gap without."], "caution": "Some of these results are doubtful; see the notes after them.", "values": {"refractive_index_at_long_wavelengths": 1.75, "electronic_permittivity": 3.06, "refractive_index_at_589_nm": 1.77, "refractive_index_at_589_nm_by_polarisation": {"across c": 1.77, "along c": 1.79}, "birefringence_at_long_wavelengths": 0.017, "birefringence_at_589_nm": 0.021, "abbe_number": 43, "onset_of_direct_absorption_at_1_per_μm_eV": 5.26, "onset_above_band_gap_eV": 0.62, "onset_of_direct_absorption_at_10_per_μm_eV": 5.34, "direct_absorption_at_589_nm_per_μm": 0, "efficiency_of_an_ideal_solar_cell_0.5_μm_thick_by_direct_absorption_percent": 0.0}, "structure": {"cell": {"a": 9.58, "c": 6.847}, "sites": [["Ca", "2d", "1/3", "2/3", 0.0098], ["Ca", "2d", "1/3", "2/3", 0.5187], ["Ca", "6g", 0.0176, 0.273, 0.7398], ["P", "6g", 0.0302, 0.4024, 0.2476], ["O", "6g", 0.0735, 0.3096, 0.3977], ["O", "6g", 0.0965, 0.3964, 0.0461], ["O", "6g", 0.1171, 0.5838, 0.3031], ["O", "6g", 0.1548, 0.6706, 0.7523], ["Te", "1a", 0, 0, 0]], "relaxed_in": "r²SCAN", "starting_structure": "a guess, made by putting other elements into another crystal's structure, and relaxing or resizing it with learned potentials"}, "ground_state": {"method": "r²SCAN", "program": "dft", "energy_above_hull_meV_per_atom": 0, "magnetic_order": "none"}, "notes_on_the_results": {"notes": ["Every transition is moved up by 0.71 eV, which makes the least direct gap 4.66 eV, as in HSE06. That is also its band gap, to within 0.02 eV.", "The transition across r²SCAN's least direct gap, at Γ, is weak: its Kane energy 2|p|²/m is 0.03 eV, as a mean over polarisations (0.05 across c and 0.00 along c). That is summed over the 2 transitions within about 0.03 eV of the lowest. The first transition at that point whose mean Kane energy is 1 eV or more lies 0.61 eV higher.", "Direct absorption that is under 1 per μm, but can still matter in a thick piece, begins at the least direct gap of 4.66 eV.", "Some polarisation reaches 1 per μm at 5.24 eV, and at 5.77 eV all of them do, a spread of 0.53 eV. By axis, it is first reached at 5.77 eV across c and 5.24 eV along c.", "Up to 12 eV, the mean ε₂, smoothed by 0.1 eV, has peaks of 0.72 at 5.4 eV, 2.0 at 6.0 eV, 2.5 at 6.7 eV and 3.4 at 10.9 eV.", "Spin–orbit coupling, which is left out, narrows the least direct gap by 0.20 eV, and may move the onsets by as much.", "The onsets share the error of HSE06's gap. In our tests on crystals other than halides to which it gave 4 to 6 eV, HSE06 missed 14 measured band gaps by 0.4 eV on average, nearly always too narrow, and 28 edges of absorption by as much, either way.", "The remaining notes are on the crystal's structure and ground state.", "The ground state's band edges weren't searched for again with spin–orbit coupling, so its gap with that may be too wide."]}, "run_times": {"this_property": ["HSE06 single point with band energies (41 atoms, 12 k-points, bands at 2 k-points): 42 s on 16 vCPUs (Intel Xeon).", "r²SCAN single point with independent-particle optics (41 atoms, 36 k-points, 313 bands, k·p interpolation between the k-points): 64 s on 16 vCPUs (AMD EPYC).", "r²SCAN single point with independent-particle optics (41 atoms, 36 k-points, 1 k-point for the optics, 119 empty bands): 21 s on 16 vCPUs (AMD EPYC).", "Together these used 34 vCPU-minutes."]}}